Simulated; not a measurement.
{"material": "amorphous Si₅₃Mg₄₇ oxynitride with 43% N", "nominal_atomic_percent": {"Mg": 20.8, "N": 23.97, "O": 31.77, "Si": 23.46}, "how_its_cells_were_made": "The learned potential PET-MAD-S 1.6 cooled 6 melts of about 100 atoms (starting temperature 3500 to 4100 K) at 77 to 91 K/ps, with its pressure corrected to DFT's, to 45% of their starting temperature, and then to 300 K in a few ps. VASP, in r²SCAN+rVV10 without spin, then relaxed each glass's atoms and volume at 0 K. Springs kept the hot anions from pairing. So fast a quench leaves more disorder than a real glass has, and the composition may really crystallise or unmix.", "cells": 6, "density": {"method": "The volume that VASP's r²SCAN+rVV10 gave after the learned potential's quench.", "known_error": "It was 4% from the measured density (root mean square) in 45 oxide glasses and dense films.", "g_per_cm3": 2.87}, "thermal_conductivity": {"method": "Calculated by the harmonic theory of Allen and Feldman, in r²SCAN+rVV10 without spin, by our plane-wave PAW DFT code. That relaxed each cell's atoms again at its volume, to 0.003 eV/Å, and found its force constants by perturbation theory, at 500 eV and Γ. They were interpolated to 4×4×4 wavevectors, with the long-ranged forces of the Born charges. A mode's diffusivity sums its couplings to the others by the heat flux, and we gave that sum's delta function a Gaussian's standard deviation of 1.4 to 1.5 meV, which is four spacings of the lower half of the modes. The modes have Bose–Einstein statistics, and the structure is frozen at every temperature. Anharmonicity, the long free paths of sound waves, any electrons' heat and a film's interfaces are left out.", "known_error": "It usually reads low, and it failed its check on films. For about 55 bulk oxide glasses at room temperature, it gave a median 0.8 of the measured value, and 0.65 to 1.1 for eight in ten. About a quarter of those were measured as diffusivities, which we multiplied by our own heat capacities. For 19 oxide and nitride films the median was 0.8 too, but that range was 0.5 to 1.6, and it predicted the changes between one laboratory's films no better than assuming none. In–Zn and In–Ga–Zn oxides read 0.45 to 0.75, and no oxide of Hf or Zr could be checked. Other temperatures are nearly unchecked, and the cold values can be much lower still, as Si₃N₄'s was at 100 K.", "numerical_tests": "In tests on three to fourteen oxide cells each, other k-points, a higher cutoff or HSE06 moved the value at 300 K by under 2%. Twice the atoms moved Al₂O₃'s by 2%, and SiO₂'s by −1 ± 8%. VASP's force constants, with our own sum, agreed within 3% in two cells.", "cautions": ["Some of these results are doubtful; see the notes after them."], "at_300_k_w_per_m_k": 1.19, "its_standard_error_over_the_cells": 0.02, "by_cell_at_300_k_w_per_m_k": {"1": 1.23, "2": 1.16, "3": 1.11, "4": 1.19, "5": 1.22, "6": 1.23}, "thermal_diffusivity_at_300_k_mm2_per_s": 0.526, "by_temperature_w_per_m_k": {"100 K": 0.514, "150 K": 0.777, "200 K": 0.963, "250 K": 1.09, "300 K": 1.19, "400 K": 1.31, "500 K": 1.38, "600 K": 1.43}, "notes_on_the_results": {"cautions": ["In cell 4, halving or doubling the Gaussian changes the value at 100 K by 10%."]}}, "minimum_thermal_conductivity": {"method": "Cahill and Pohl's formula, for comparison, with the speeds of sound from Voigt's averages of VASP's r²SCAN+rVV10 elastic constants. For those a learned potential proposed how the ions follow a strain.", "known_error": "For about 75 oxides and nitrides, the value at 300 K was a median 1.0 times the measured one, and 0.7 to 1.6 for eight in ten. Such cells' Young's moduli average about a fifth under the measured ones, so the speeds are probably a tenth low.", "longitudinal_and_transverse_speeds_km_per_s": [7.86, 4.41], "at_300_k_w_per_m_k": 1.4, "at_high_temperature_w_per_m_k": 1.8}, "thermodynamics": {"method": "Our harmonic sums over the same r²SCAN+rVV10 modes of our DFT code, at constant volume.", "known_error": "They weren't checked against measurements. They leave out anharmonicity, expansion, the glass transition and the configurational entropy.", "heat_capacity_j_per_g_k": {"100 K": 0.245, "150 K": 0.42, "200 K": 0.569, "250 K": 0.69, "300 K": 0.787, "400 K": 0.927, "500 K": 1.02, "600 K": 1.07}, "vibrational_entropy_at_300_k_j_per_k_and_mole_of_atoms": 13.6, "zero_point_energy_mev_per_atom": 94.1}, "vibrations": {"method": "Our sums over the same harmonic r²SCAN+rVV10 modes and Allen–Feldman diffusivities of our DFT code, with the cells pooled. A participation ratio is 1 where all atoms share a mode's energy equally.", "known_error": "They weren't checked against measurements. In four cells of various glasses, VASP's wavenumbers agreed within about 5 cm⁻¹ (root mean square). So small a cell describes the lowest band poorly, and overstates a localised mode's participation ratio.", "columns": ["per cent of the modes", "their mean diffusivity in mm²/s", "per cent of the conductivity at 300 K", "their mean participation ratio at Γ", "per cent of the infrared intensity at Γ, by the Born charges of every cell"], "by_wavenumber_per_cm": {"0 to 100": [2.8, 1.258, 10.3, 0.32, 0.5], "100 to 200": [11.7, 0.742, 24.9, 0.42, 2.4], "200 to 300": [15.0, 0.621, 24.8, 0.43, 4.4], "300 to 400": [14.4, 0.527, 18.0, 0.47, 6.4], "400 to 500": [12.8, 0.414, 11.0, 0.46, 9.8], "500 to 600": [10.4, 0.306, 5.6, 0.4, 10.3], "600 to 700": [6.7, 0.191, 1.8, 0.27, 6.5], "700 to 800": [5.9, 0.147, 1.0, 0.21, 10.1], "800 to 900": [6.3, 0.18, 1.0, 0.19, 15.9], "900 to 1000": [6.7, 0.195, 0.9, 0.17, 19.3], "1000 to 1100": [5.0, 0.219, 0.6, 0.12, 9.5], "1100 to 1200": [2.1, 0.179, 0.1, 0.05, 4.6], "1200 to 1300": [0.2, 0.092, 0.0, 0.03, 0.4]}}, "dielectric_response": {"method": "Perturbation theory in r²SCAN+rVV10 by our DFT code, on a shifted 2×2×2 mesh, with the ions' part from the harmonic modes at Γ. One soft mode can dominate that part in a cell, so these are medians over every cell.", "known_error": "These weren't themselves checked against measurements. In 356 oxide cells both constants were a median 2% above those of a method in VASP, whose static constant erred by about 25% against measured oxides. That one was 1.6 to 1.8 times too high for five of nine films with much La or Zr, and only 0.4 to 0.6 of the four highest measured constants, those of Nb₂O₅, SrTa₂O₆, LaLuO₃ and a bismuth borate.", "electronic_dielectric_constant": 3.18, "static_dielectric_constant": 8.98, "mean_born_charges_e": {"Mg": 2.04, "N": -2.22, "O": -1.9, "Si": 3.03}}, "run_times": ["r²SCAN+rVV10 relaxation, perturbation theory with a field and Allen–Feldman sums in our DFT code, 6 runs (99 to 102 atoms): 375 to 472 s each on 16 vCPUs (AMD EPYC)."]}